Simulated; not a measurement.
{"formula": "Ce4AmN5", "space_group": "I4/mmm", "property": "Bader charges", "method": {"name": "r²SCAN, with Bader's analysis of the density", "program": "our DFT code", "known_error": "In our tests on over 100 crystals, our DFT code's and VASP's mean charges of an element differed by 0.01 e in the median, and by about 0.3 e at most, in perchlorates, where our DFT code's match a calculation with all the electrons."}, "notes": ["A Bader charge is not an oxidation state: in a salt it's usually smaller, and in an alloy it also counts how the atoms share the space.", "Our own script averages the atoms' charges, and gives any maximum of the density on a bond between two like atoms of a non-metal or metalloid to those atoms.", "Electrons between the atoms, as in an electride, count as an atom's unless the density has a maximum there.", "The values leave out spin–orbit coupling.", "The remaining notes are on the crystal's structure and ground state.", "Nearly all the compounds of Am from which the hull is built are copies of like elements' compounds, so a missing competing phase is likelier than usual.", "r²SCAN leaves the 4f electron of trivalent Ce at the Fermi level, which can make an insulator a metal. A partly filled 4f shell has several states in r²SCAN, and a calculation can end in one that is up to 0.1 eV per atom above the lowest.", "A partly filled 5f shell has several states in r²SCAN, and a calculation can end in one that is up to 0.1 eV per atom above the lowest, with another gap and another ranking of the magnetic orders. In our tests, r²SCAN's volumes for metals with moments on americium ran from 4 to 15% too large. In our tests against measurement, r²SCAN bound trivalent americium too weakly, by about 0.8 eV for each Am atom, and tetravalent by 0.4. So it can make americium divalent where it really isn't.", "The ground state's moments on americium are the spins alone, without the orbital moments that spin–orbit coupling brings. In trivalent americium, the usual kind, the orbital moment cancels the spin, so americium may really have no moment.", "DFT can miss strong correlation in the 5f bands of americium, so the real states at the Fermi level may be quite different.", "r²SCAN can give a metal moments that are too large, or that the real one lacks, and can choose the wrong order."], "caution": "The crystal's structure or ground state is in some doubt; see the notes after the results.", "values": {"mean_charges_e": {"Ce": 1.78, "Am": 1.55, "N": -1.73}, "mean_basin_volumes_Å3": {"Ce": 18.0, "Am": 18.7, "N": 14.4}}, "structure": {"cell": {"a": 3.581, "c": 25.331}, "sites": [["Ce", "4e", 0, 0, 0.1995], ["Ce", "4e", 0, 0, 0.4015], ["Am", "2a", 0, 0, 0], ["N", "2b", 0, 0, 0.5], ["N", "4e", 0, 0, 0.1011], ["N", "4e", 0, 0, 0.3008]], "relaxed_in": "r²SCAN", "starting_structure": "a guess, made by putting other elements into another crystal's structure, with its cell estimated from like compounds, by learned potentials and a fit to DFT's volumes"}, "ground_state": {"method": "r²SCAN", "program": "our DFT code", "energy_above_hull_meV_per_atom": 2, "magnetic_order": "ferromagnetic", "kind_of_order_is_decided_in_this_method": false}, "notes_on_the_results": {"notes": ["The remaining notes are on the crystal's structure and ground state.", "The magnetic order is undecided, since the lowest states are too close to rank with confidence."]}, "run_times": {"this_property": ["Our DFT code, r²SCAN single point with Bader charges (10 atoms, 1,600 k-points, spin-polarised): 1.8 min on 16 vCPUs (Intel Xeon)."]}}